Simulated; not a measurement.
{"formula": "LaFeNiAs2", "space_group": "I-4m2", "property": "magnetocrystalline anisotropy and orbital moments", "method": {"name": "r²SCAN with spin–orbit coupling, in the projected form, by second variation, summed by tetrahedra", "program": "dft", "known_error": "On 20 ferromagnetic metals in our tests, given their measured structures and orders, it had the measured easy direction for 16 and the anisotropy constant within a factor of two for 10, but another order can reverse its sign. r²SCAN has no unique form for spins that can tilt. On 60 random magnets with small cells, in the DFT code but with smearing, older PAW data and coarser k-meshes, the spin–orbit part in its multicollinear form, which we trust less, differed from the projected form's by a median of 21%, and had the other sign for 6. In the projected form, second variation came within 10% of self-consistent runs for 56 of the 58 of those that had both."}, "notes": ["In the calculated order, spins are opposed in all of the Fe–Fe pairs at 4.01 Å and in none at 5.67 Å. The real crystal's pattern can be another.", "The anisotropy is for 0 K, and includes the dipolar energy. We haven't tested the orbital moments against measurements.", "The remaining notes are on the crystal's structure and ground state.", "r²SCAN puts the magnetic metals Cr, Fe and Co too low in energy beside many of their compounds, so one that has been made can seem unstable, most of all where that element is among its competing phases.", "r²SCAN can give a metal moments that are too large, or that the real one lacks, and can choose the wrong order."], "values": {"anisotropy_constant_MJ_per_m3": -0.5, "anisotropy_energy_meV_per_magnetic_atom": -0.29, "easy_plane_at_right_angles_to": "c", "direction_is_clear_of_the_k_point_error": true, "orbital_moments_μB": {"spins along c": {"Fe": 0.06, "Ni": 0.001}, "spins along [1 −1 0]": {"Fe": 0.068, "Ni": 0.006}}}, "structure": {"cell": {"a": 4.012, "c": 11.307}, "sites": [["La", "2a", 0, 0, 0], ["Fe", "2c", 0, 0.5, 0.25], ["Ni", "2d", 0, 0.5, 0.75], ["As", "4e", 0, 0, 0.361]], "relaxed_in": "r²SCAN", "starting_structure": "a calculated one from the Alexandria database"}, "ground_state": {"method": "r²SCAN", "program": "dft", "energy_above_hull_meV_per_atom": 46, "magnetic_order": "antiferromagnetic"}, "notes_on_the_results": {"notes": ["Spin–orbit coupling is added to the collinear state by second variation. In r²SCAN the spin moments within atomic spheres are Fe ±2.63 μB.", "The spins lie in the plane at right angles to c. Along c they cost 0.286 meV per magnetic atom more, so K = −0.50 MJ/m³, to within about 0.02 from the k-points and how they are summed. The order has less symmetry than the crystal, and this is for the domain whose spins are reversed by the shortest step along [1 −1 1] and kept by that along [111].", "In meV per magnetic atom, the energy along [1 −1 0] less that along c is made of −0.275 from spin–orbit coupling in second variation with smearing, −0.020 from removing the smearing and +0.009 from the dipolar fields between the atoms (without a sample's shape). Half the change in each element's spin–orbit energy is La −0.036, Fe −0.046, Ni −0.238, As +0.055. That splits what two elements cause together equally between them, and would add up to the first part if second order were exact.", "Orbital moments are means over a site's atoms, projected on orthogonalised (Löwdin) atomic orbitals, in second variation, and positive where parallel to the atom's spin.", "The dipolar part is summed over the spin density of the run without spin–orbit coupling. It leaves out each atom's field on itself, taking an atom to be all the points that lie nearest to it.", "In its projected form, r²SCAN sees the spin density only along the direction that is being tested, so a tilt of the spins away from that direction has no exchange field.", "The finest k-mesh has 2,400 points. The directions' energies are summed on it by tetrahedra, which have no smearing but converge more slowly with the k-mesh. The density, the spin and orbital moments and the elements' shares have a Gaussian smearing of 0.1 eV. The PAW data and the cutoff, of 561 eV, are the defaults of the DFT code."]}, "run_times": {"this_property": ["r²SCAN single point (10 atoms, 300 k-points, spin-polarised): 48 s on 8 vCPUs (Intel Xeon).", "NumPy and SciPy, dipolar sum over the spin density: 6 s on 8 vCPUs (Intel Xeon).", "r²SCAN single point with force-theorem magnetic anisotropy, continued from the converged state (10 atoms, 300 k-points, 2,400-point k-mesh for the non-self-consistent bands, spin-polarised): 12 min on 8 vCPUs (Intel Xeon).", "Together these used 1.7 vCPU-hours."]}}